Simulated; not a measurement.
{"formula": "Cd2Fe2O7", "space_group": "Fd-3m", "property": "magnetic ground state among collinear orders", "method": {"name": "r²SCAN+U (U = 2.5 eV on Fe)", "program": "dft", "known_error": "On oxides and halides with a U in our tests, it told rightly whether a magnet has a net moment or is an antiferromagnet in 158 of 184, missed measured ordered moments by 0.3 μB on average, and gave an order to 10 of 11 that really have none. Its competing phases and elements may have used any of our builds. Put on one zero, their energies agreed within 0.13 meV per atom in nine of ten, but about one magnetic run in fifty ended in another state."}, "notes": ["The moments are spins alone, and a site's is that within a sphere whose radius is about 0.4 of its atom's shortest bond.", "A label such as O1 counts that element's sites, in the structure's order.", "In our tests on oxides, the gap in r²SCAN with a U missed measured ones by 0.5 eV on average, and was about as often too wide as too narrow."], "caution": "Some of these results are doubtful; see the notes after them.", "values": {"magnetic_order": "ferromagnetic", "kind_of_order_is_decided_in_this_method": true, "net_moment_μB_per_formula_unit": 6.0, "magnetisation_T": 0.59, "site_moments_μB": {"Fe": 2.87, "O1": 0.05, "O2": -0.06}, "list_of_orders": [{"order": "parallel spins", "energy_meV_per_magnetic_atom": 0}, {"order": "spins opposed in 1/4 of the Fe–Fe pairs at 3.48 Å and half at 6.03 Å", "energy_meV_per_magnetic_atom": 17.6}, {"order": "spins opposed in 1/3 of the Fe–Fe pairs at 3.48 Å and 2/3 at 6.03 Å", "energy_meV_per_magnetic_atom": 26}, {"order": "spins opposed in 2/3 of the Fe–Fe pairs at 3.48 Å and 2/3 at 6.03 Å", "energy_meV_per_magnetic_atom": 33}]}, "structure": {"origin_choice": 2, "cell": {"a": 9.84}, "sites": [["Cd", "16c", 0, 0, 0], ["Fe", "16d", 0.5, 0.5, 0.5], ["O", "8a", 0.125, 0.125, 0.125], ["O", "48f", 0.4315, 0.125, 0.125]], "relaxed_in": "r²SCAN+U (U = 2.5 eV on Fe)", "starting_structure": "a guess, made by putting other elements into another crystal's structure, and relaxing or resizing it with learned potentials"}, "ground_state": {"method": "r²SCAN+U", "program": "dft", "energy_above_hull_meV_per_atom": 126}, "notes_on_the_results": {"notes": ["By their coarse meshes of k-points, the list's energies can be several meV off.", "This is the lowest state found from ten collinear starts. The list's distances and energies, per Fe, are from rougher runs with fewer k-points, on the structure relaxed from parallel spins. With the two compared states relaxed and with the full k-points, the best other state lies 16.9 meV per Fe higher. The list leaves out further states, from +39 up.", "The electrons with a U may settle in several states, and this is the lowest that a search found in this cell."]}}